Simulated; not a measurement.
{"formula": "CaNi2Sb2", "space_group": "I4/mmm", "property": "plasma frequency and Fermi velocity", "method": {"name": "r²SCAN", "program": "The DFT code and BoltzTraP2 26.3.1", "known_error": "In our tests on 28 metals, its plasma frequencies missed the measured ones by 13% in the median and were mostly too high, most of all in the magnets Fe and FeSn, at 1.7 and 2.6 times the measured."}, "notes": ["BoltzTraP2 interpolated the bands from 180 irreducible k-points. The sums over the Fermi surface are at 300 K, without spin–orbit coupling. The plasma frequency is Drude's, unscreened. All electrons are taken to have one mean free path λ, which isn't calculated. Correlations that make electrons heavier are left out."], "caution": "The crystal's structure or ground state is in some doubt; see the notes after the results.", "values": {"plasma_frequency_eV": 4.84, "rms_fermi_velocity_1e5_m_per_s": 6.39, "resistivity_times_mean_free_path_1e-16_ohm_m2": 13.8, "lowest_plasma_frequency_eV": 4.41, "highest_plasma_frequency_eV": 5.6, "resistivity_times_mean_free_path_along_best_axis_1e-16_ohm_m2": 11.3, "resistivity_times_mean_free_path_along_worst_axis_1e-16_ohm_m2": 15.6}, "structure": {"cell": {"a": 4.344, "c": 10.697}, "sites": [["Ca", "2a", 0, 0, 0], ["Ni", "4d", 0, 0.5, 0.25], ["Sb", "4e", 0, 0, 0.3638]], "relaxed_in": "r²SCAN", "starting_structure": "a calculated one from the Open Quantum Materials Database"}, "ground_state": {"method": "r²SCAN", "program": "dft", "energy_above_hull_meV_per_atom": 35, "magnetic_order": "none"}, "notes_on_the_results": {"notes": ["The plasma frequency is 4.41 eV in the ab plane and 5.60 along c, with a root mean square of 4.84. On their own k-mesh, these sums have 0.44 states per eV and atom at the Fermi level.", "The resistivity times λ is 15.6 × 10⁻¹⁶ Ω m² in the ab plane and 11.3 along c, with a harmonic mean of 13.8.", "The remaining notes are on the crystal's structure and ground state.", "Another structure of this formula, one from Alexandria in space group P4/nmm, lies 22 meV per atom below the crystal."]}, "run_times": {"this_property": ["r²SCAN single point with band energies, 3 runs (5 atoms, 512 k-points): from 16 s (bands at 89 k-points) to 25 s (bands at 320 k-points) on 4 vCPUs (Intel Xeon), summing to 62 s.", "BoltzTraP2, band interpolation and Boltzmann transport, 2 runs (5 atoms, 4 bands): 7 s (89 irreducible k-points) and 7 s (180 irreducible k-points) on 4 vCPUs (AMD EPYC).", "Together these used 5.1 vCPU-minutes."]}}